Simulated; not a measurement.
{"formula": "MgSnAsP", "space_group": "I2_12_12_1", "property": "point defect", "of": {"defect": "P vacancy"}, "method": {"name": "r²SCAN+rVV10 supercell at one k-point, searched from several starting structures in PBEsol, corrected for its size, and set against HSE06's band edges", "program": "VASP 6.6.1, with our DFT code for the band edges and the permittivity, and pydefect 0.10.1 for the correction", "known_error": "Seven anion vacancies' levels were 0.6 eV from measured ones on average; formation energies were 0.5 eV off for Schottky and Frenkel pairs, nearly all in halides, and a like calculation of neutral oxygen vacancies was 0.8 eV off."}, "notes": ["Charges from +3 to −3 were calculated, in a supercell of 48 atoms whose images lie 11.1 Å apart. There, at one mean-value k-point, away from Γ, VASP relaxed 17 defect structures with PBEsol, and then, with r²SCAN+rVV10, the best at each charge that the defect held. A relaxation stops, often at its first step in the second functional, once it is predicted to gain under 4 meV more in the first or 8 meV in the second, and that gain is counted. One that runs out of steps may have up to 50 meV left. The size correction (after Kumagai and Oba) uses a static permittivity of 10.9 to 11.8 by axis.", "The remaining notes are on the crystal's structure and ground state.", "The gap in r²SCAN+rVV10 is typically 20 to 30% too narrow, by our tests."], "caution": "Some of these results are doubtful; see the notes after them.", "structure": {"cell": {"a": 5.934, "b": 6.011, "c": 11.674}, "sites": [["Mg", "4c", 0, 0.25, 0.1169], ["Sn", "4c", 0, 0.25, 0.6235], ["As", "4a", 0.7562, 0, 0.25], ["P", "4b", 0.25, 0.9916, 0]], "relaxed_in": "r²SCAN+rVV10", "starting_structure": "a calculated one from the Open Quantum Materials Database"}, "values": {"host_band_gap_eV": 1.71, "stable_charges": [1, 0, -1], "transition_levels": [{"charges": "+1/0", "above_valence_band_eV": 0.65, "below_conduction_band_eV": 1.06}, {"charges": "0/-1", "above_valence_band_eV": 0.89, "below_conduction_band_eV": 0.83}], "formation_energy_with_fermi_level_at_valence_band_top_eV": {"+1": 1.23, "0": 1.89, "-1": 2.77, "-2": 4.98}, "formation_energy_with_fermi_level_in_mid_gap_eV": 1.89, "growth_for_these_energies": {"favours_the_defect": "most", "chemical_potentials_from_elements_at_0_K_eV": {"P": -0.19}, "in_equilibrium_with": ["solid Sn₄As₃ from the Materials Project", "solid Mg₃P₂ from the Materials Project", "solid MgSnAs₂ from the Materials Project"]}, "unpaired_electrons": {"+1": 0, "0": 1, "-1": 0}, "capture_of_a_carrier": {"charge_before": -1, "captures": "hole", "zero_phonon_line_eV": 0.88, "relaxation_energy_eV": 0.24, "mean_phonon_energy_meV": 17, "huang_rhys_factor": 14.1, "classical_barrier_to_nonradiative_capture_eV": 0.43, "emission_peak_if_radiative_eV": 0.64, "emission_width_at_300_K_eV": 0.27}}, "ground_state": {"method": "r²SCAN+rVV10", "program": "our DFT code", "energy_above_hull_meV_per_atom": 3, "magnetic_order": "none"}, "notes_on_the_results": {"notes": ["Aligned by the mean electrostatic potential, HSE06's valence-band top lies 0.22 eV below r²SCAN+rVV10's, and its conduction-band bottom 0.11 eV above r²SCAN+rVV10's, whose gap is 1.38 eV with the supercell's settings. These values leave out spin–orbit coupling, which narrows the ground state's gap by 0.04 eV. Unless it is said below, a deep level stays put while those edges move, so its depth changes by that edge's shift.", "At a charge of +1, its 2 nearest Sn (at first 2.53 Å away) move about 0.3 Å inwards, and its 2 nearest Mg (at first 2.54 Å away) move about 0.4 Å outwards. At a charge of 0, with one unpaired electron and 67% of the atoms' spin on two Sn and two As, its 2 nearest Sn (at first 2.53 Å away) move about 0.25 Å inwards, and its 2 nearest Mg (at first 2.54 Å away) move about 0.05 Å outwards. At a charge of −1, its 2 nearest Sn (at first 2.53 Å away) move about 0.3 Å inwards, and its 2 nearest Mg (at first 2.54 Å away) move about 0.2 Å inwards.", "These energies put the crystal 3 meV per atom above its competing phases of other formulas, which is within the functional's error, so it is taken as level with them, which narrows the chemical potentials' range or fixes them.", "At a charge of −1 the defect can capture a hole from the valence-band top, which frees 0.88 eV. The atoms then move, by 4.9 amu^½ Å in mass-weighted distance, and give 0.24 eV to phonons, so the emission peaks at 0.64 eV. Of that relaxation, 0.04 eV is the correction for the cell's size, mostly for the ions' polarisation beyond it. The motion and its forces are only those within the cell. By the forces that set off that motion, the phonons' mean energy is 17 meV, and so the Huang–Rhys factor is 14. That makes the band 0.15 eV wide at half its height in the cold, and 0.27 eV at 300 K. The two states' parabolas cross 0.43 eV up, which is the classical barrier to capture without light. Any error in HSE06's gap passes into these energies. Stiff modes rule the phonons' mean energy, so the Huang–Rhys factor is a lower bound. In our tests in GaN, this method's emission peaks were 0.15 to 0.9 eV too low.", "With the Fermi level at the valence-band top, the formation energy is 7.44 eV at a charge of −3. By these runs that charge is never stable, and in a larger cell the defect may not keep it.", "At a charge of −2, where it isn't stable, the last carriers may be the band's own, which only so small a cell holds near the defect. The charge 0 is stable by only 0.12 eV, which is within this method's error, so it may not be stable at all."]}, "run_times": {"this_property": ["Our DFT code, r²SCAN single point, 2 runs (8 atoms): 4 s (48 k-points) and 14 s (200 k-points) on 4 vCPUs.", "Our DFT code, r²SCAN single point with band energies, 3 runs (8 atoms): from 5 s (5×5×5 k-mesh, bands at 4 k-points) to 22 s (48 k-points, bands at 76 k-points) on 4 vCPUs, summing to 41 s.", "Our DFT code, HSE06 single point with band energies (8 atoms, 75 k-points, bands at 3 k-points): 69 s on 16 vCPUs (AMD EPYC).", "Our DFT code, r²SCAN DFPT Γ-point phonons, permittivity and Born charges with their ground state (8 atoms, 135 k-points, 540-point k-mesh for the density and further k-points of its own for the field's response): 82 s on 16 vCPUs (AMD EPYC).", "pydefect, finite-size charge corrections, 19 runs: 2 s each on 4 vCPUs (AMD EPYC), summing to 38 s.", "Its runs, timed or not, include those on the perfect crystal, and any on an element, but not those behind its hull of competing phases."]}}